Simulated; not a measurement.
{"formula": "LaAgSb2", "space_group": "P4/nmm", "property": "relaxed structure and ground state", "method": {"name": "LAK", "program": "VASP 6.6.1", "in_general": "The crystal is relaxed with density functional theory in VASP, a plane-wave PAW code, using LAK, a meta-GGA functional, with spin. DFT starts from a learned potential's guess (PET-MAD or PET-OMat) where that lies near the starting structure, and from the starting structure too where the guess goes far. A few collinear magnetic orders are tried wherever a moment survives, and the relaxation keeps the starting symmetry unless such an order lowers it. All this is at 0 K, for perfectly ordered crystals, without zero-point energy, spin–orbit coupling, a Hubbard U or long-range dispersion forces. VASP gives the energies, forces and stresses, and our own optimiser moves the atoms and the cell, with the stress corrected for the finite cutoff."}, "structure": {"origin_choice": 2, "cell": {"a": 4.477, "c": 11.419}, "sites": [["La", "2c", 0.25, 0.25, 0.2657], ["Ag", "2a", 0.75, 0.25, 0], ["Sb", "2b", 0.75, 0.25, 0.5], ["Sb", "2c", 0.25, 0.25, 0.8299]], "relaxed_in": "LAK", "starting_structure": "a calculated one from the Materials Project", "before_relaxation": {"space_group": "P4/nmm", "origin_choice": 2, "cell": {"a": 4.403, "c": 11.067}, "sites": [["La", "2c", 0.25, 0.25, 0.263], ["Ag", "2a", 0.75, 0.25, 0], ["Sb", "2b", 0.75, 0.25, 0.5], ["Sb", "2c", 0.25, 0.25, 0.8333]]}}, "values": {"volume_Å3_per_atom": 28.62, "density_g_per_cm3": 7.11, "formation_energy_eV_per_atom": -0.736, "band_gap_eV": 0.0, "magnetic_order": "none"}, "notes_on_the_results": {"notes": ["Relaxed LaAgSb₂: space group P4/nmm, 8 atoms in the primitive cell, 28.62 Å³ per atom, 7.11 g/cm³", "Neighbours: La has 8 Sb (4 at 3.35 and 4 at 3.49 Å) and 4 Ag at 3.77 Å. Ag has 4 Sb at 2.96 Å, 4 Ag at 3.17 Å and 4 La at 3.77 Å. Sb1 has 4 Sb at 3.17 Å and 4 La at 3.49 Å. Sb2 has 4 Ag at 2.96 Å and 4 La at 3.35 Å.", "Formation energy: −0.736 eV per atom, from double hcp La (space group P6_3/mmc, antiferromagnetic in LAK, unlike the real metal), fcc Ag (space group Fm-3m) and rhombohedral Sb (space group R-3m).", "Magnetism: no moments. No lower state came from starting with parallel spins.", "Band gap (LAK): none, so it is a metal. Its electrons could fill whole bands, but these overlap the next by at least 0.73 eV. The density of states at the Fermi level, averaged over about 0.1 eV, is 0.21 per eV per atom."]}, "run_times": {"this_calculation": ["VASP, LAK single point, 4 runs (8 atoms): from 6.3 min (100 k-points, light settings) to 26 min (196 k-points) on 4 vCPUs (AMD EPYC), summing to 64 min.", "The learned potential PET-OMat, finite-difference Hessian to precondition DFT's relaxation, 2 runs (8 atoms): 10 to 14 s each on 4 vCPUs.", "VASP, LAK relaxation, 2 runs (8 atoms): 8.4 min (196 k-points, 3 steps) and 9.7 min (100 k-points, 4 steps) on 16 vCPUs.", "VASP, LAK single point with band energies (8 atoms, 196 k-points, bands at 279 k-points): 18 min on 16 vCPUs (Intel Xeon).", "Together these used 14 vCPU-hours."]}}